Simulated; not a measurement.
{"subject": "Diffusion of one Pb adatom on Rh(110)", "series": ["Adatoms on Rh(110), in which the adatom changes", "Pb adatoms on metals' fcc (110) faces, in which the substrate's metal changes"], "substrate": "The cell has Rh₈₄ and one adatom, in 10.69 × 11.34 Å at 90°, and is 23.5 Å high. It was cut from the fcc crystal (a = 3.780 Å in PBEsol), with close-packed rows along x, and its lowest 36 atoms are held. The clean slab was relaxed in each semilocal method, also from one random shake, which found nothing lower by over 0.02 eV. No other reconstruction was tried, whatever the real face does.", "method": {"PBEsol": "Plane-wave PAW in the DFT code, with a cutoff of 420 eV (the middle of a smooth one), 3 × 3 k-points centred on Γ, Gaussian smearing of 0.15 eV extrapolated to zero, and a dipole correction. Sites and saddles were run without spin, unless a test of each found a lower magnetic state. Each site and saddle is converged to 0.03 eV/Å on DFT's own forces, and each saddle's DFT curvature along its path is negative or nearly zero, unless a doubt says otherwise. Forces had an SCF tolerance of 1e-6 eV an atom, which is looser than the default. Each energy had the default, and the program's search for lower electronic states. In a magnetic slab that search keeps the order of the slab's moments.", "r²SCAN+rVV10": "Converged in the same way at its own lattice constant (+0.2%), with a cutoff of 450 eV. Its points began at PBEsol's, and it had no search of its own for other sites or paths.", "RPBE": "Converged in the same way at its own lattice constant (+1.9%), with a cutoff of 420 eV. Its points began at PBEsol's, and it had no search of its own for other sites or paths.", "search": "The learned potential PET-MAD-S v1.6.0, corrected to this case's 22 PBEsol points, proposed the structures. From 7 unlike places it found 1 site and traced 2 paths between sites, and 2 exchanges with one surface atom, of which DFT followed the lowest if it came within about 0.6 eV of the hops. Every energy here is DFT's, but which sites a saddle joins, and the stability of each point in other directions, rest on that corrected potential.", "left_out": "The energies have no zero-point or thermal part, and no spin–orbit coupling. The cell is neutral, and the surface has no defects but those named."}, "known_errors": ["Against 87 measured barriers on flat faces, mostly of metals, r²SCAN+rVV10's median error is 26% (0.08 eV), more often too high than too low, which misses our mark of 20%. Between cases that share an adatom or a substrate and differ by over 0.1 eV, it has the right order in 169 of 186 pairs, with a mean error of 47% of the mean difference. The measurements have errors too, and those of different laboratories sometimes differ severalfold. On the 67 that all three have, the median errors are 25% in r²SCAN+rVV10, 26% in PBEsol and 19% in RPBE.", "Against 26 measured adsorption energies of metal atoms, nearly all on metals, r²SCAN+rVV10's median error is 26% (0.53 eV; always guessing the measured median gives 15%), and it binds too strongly in 21. That misses our mark of 10%.", "A harder search from other starts, begun on another potential, was made for 24 random cases of this sort. It changed none of 31 barriers by over 0.03 eV, and 2 more had a value in only one of the searches. Rearranged structures are only met by chance, and it met one over 0.1 eV below the usual search's lowest in 1 of those cases. In one its lowest site was 1.6 eV (20%) higher.", "In 15 random cases on flat metals, two more layers with a finer k-mesh and more vacuum changed barriers by a mean of 0.01 eV (2% of their mean size) and at most 0.03 eV, and adsorption energies by a mean of 0.04 eV (1% or less of their mean size) and at most 0.14 eV. In 1 case the larger cell gave no barrier. In one more the two cells' lowest sites were unlike structures, 2.8 eV apart.", "In 11 random cases on flat metals, a wider cell changed barriers by a mean of 0.01 eV (3% of their mean size) and at most 0.07 eV, and adsorption energies by a mean of 0.04 eV (1% of their mean size) and at most 0.11 eV. In one more the two cells' lowest sites were unlike structures, 1.1 eV apart."], "meanings": "An adsorption energy is from the clean slab and the free atom, and is negative where the atom binds. A barrier for hopping is the highest saddle on the lowest route that was found from the adatom's lowest site to a copy of it, less that site's energy. A structure counts as rearranged, and not as a site, if an atom of the slab has left its place, or if the adatom lies over 2 Å below where it would touch the slab from above (by covalent radii). In an exchange the adatom takes a surface atom's place, and that atom becomes the adatom. Its barrier also counts from the lowest site.", "doubts": ["Some of these results are doubtful; see the notes after them."], "energies_eV": {"barrier for hopping, in the easiest direction": {"PBEsol": 0.37, "r²SCAN+rVV10": 0.314, "RPBE": 0.289}, "barrier for hopping, in any other direction": {"PBEsol": 1.158, "r²SCAN+rVV10": 1.099, "RPBE": 0.904}, "barrier for exchange with a surface atom": {"PBEsol": 1.046, "r²SCAN+rVV10": 0.922, "RPBE": 0.902}, "adsorption energy": {"PBEsol": -5.267, "r²SCAN+rVV10": -5.003, "RPBE": -4.175}}, "agreement_between_methods": ["The barrier for hopping spans 0.081 eV among these 3 methods, or 25% of their mean size.", "The adsorption energy spans 1.092 eV among these 3 methods, or 23% of their mean size.", "Of the easiest hop and exchange, the easiest hop is lower in PBEsol, r²SCAN+rVV10 and RPBE.", "They agree on the sign of each energy that more than one of them gives."], "rates_per_second": {"about": "At 25, 100, 250 and 400 °C, for crossing one copy of that saddle from the site that its barrier counts from, by transition-state theory with no tunnelling or recrossing. Every method takes PBEsol's prefactors, which treat the adatom alone, on a held slab, as a quantum harmonic oscillator. The prefactors haven't been checked against measurements, and an error of 0.1 eV in a barrier changes a rate 49-fold at 25 °C and 5.6-fold at 400 °C.", "hopping, in the easiest direction": {"prefactor": "1.1e12, 1.1e12, 1.1e12, 1.1e12 (from vibrations of 1.4, 2.3 and 2.9 THz at the site, and 2.9 and 3.0 THz across the saddle)", "PBEsol": "6.2e5, 1.1e7, 3.0e8, 1.9e9", "r²SCAN+rVV10": "5.4e6, 6.4e7, 1.0e9, 4.9e9", "RPBE": "1.4e7, 1.4e8, 1.8e9, 7.6e9", "fastest_over_slowest": "23, 12, 6, 4"}, "hopping, in any other direction": {"prefactor": "1.4e12, 1.4e12, 1.4e12, 1.4e12 (from vibrations of 1.4, 2.3 and 2.9 THz at the site, and 2.0 and 3.6 THz across the saddle)", "PBEsol": "3.7e-8, 3.2e-4, 9.7e0, 3.0e3", "r²SCAN+rVV10": "3.7e-7, 2.0e-3, 3.6e1, 8.2e3", "RPBE": "7.3e-4, 8.6e-1, 2.7e3, 2.4e5", "fastest_over_slowest": "2.0e4, 2.7e3, 2.8e2, 80"}, "exchange with a surface atom": {"prefactor": "1.1e12, 1.1e12, 1.1e12, 1.1e12 (assumed to be that for hopping in the easiest direction, so these rates may be tenfold off or more)", "PBEsol": "2.3e-6, 8.3e-3, 9.3e1, 1.6e4", "r²SCAN+rVV10": "2.9e-4, 3.9e-1, 1.5e3, 1.4e5", "RPBE": "6.3e-4, 7.3e-1, 2.3e3, 2.0e5", "fastest_over_slowest": "2.7e2, 88, 24, 12"}}, "routes_in_PBEsol": {"barrier for hopping, in the easiest direction": "The route runs along the close-packed rows. On the corrected potential the route has 1 move, of 2.7 Å, and advances by (-2.7, 0.0) Å.", "barrier for hopping, in any other direction": "The route runs across the close-packed rows. On the corrected potential the route has 1 move, of 3.8 Å, and advances by (0.0, 3.8) Å.", "barrier for exchange with a surface atom": "On the corrected potential the Rh atom that is pushed out ends 4.8 Å from where the adatom was, across the close-packed rows."}, "sites_and_saddles_in_PBEsol": {"lowest site": {"place": "a hollow of the trough", "nearest_neighbours_A": "5 Rh at 2.82", "height_over_the_clean_slab's_outermost_atom_A": 1.59, "most_displaced_atom_of_the_slab": "Rh, by 0.04 Å", "adatom's_Bader_charge_e": 0.4, "adatom's_Hirshfeld_moment_muB": 0.0, "change_in_the_work_function_eV": -0.13, "atoms_around_the_adatom_A": "Pb 0.00 0.00 0.00; Rh 0.00 0.00 -2.82; Rh 1.35 -1.92 -1.56; Rh -1.35 -1.92 -1.56; Rh 1.35 1.92 -1.56; Rh -1.35 1.92 -1.56; Rh 2.68 0.00 -2.76; Rh -2.68 0.00 -2.76"}, "saddle of the hop in the easiest direction": {"energy_over_the_lowest_site_eV": 0.37, "place": "a long bridge, in the trough", "nearest_neighbours_A": "2 Rh at 2.62, 2 Rh at 3.13", "height_over_the_clean_slab's_outermost_atom_A": 1.68, "most_displaced_atom_of_the_slab": "Rh, by 0.13 Å", "adatom's_Bader_charge_e": 0.47, "adatom's_Hirshfeld_moment_muB": 0.0, "change_in_the_work_function_eV": -0.2, "adatom's_rough_share_of_the_motion_along_the_path": 0.98, "atoms_around_the_adatom_A": "Pb 0.00 0.00 0.00; Rh 0.00 2.02 -1.68; Rh 0.00 -2.02 -1.68; Rh -1.33 0.00 -2.83; Rh 1.33 0.00 -2.83; Rh -2.68 1.91 -1.66; Rh -2.68 -1.91 -1.66; Rh 2.68 1.91 -1.66; Rh 2.68 -1.91 -1.66"}, "saddle of the hop in another direction": {"energy_over_the_lowest_site_eV": 1.158, "place": "a short bridge, on a row", "nearest_neighbours_A": "2 Rh at 2.61", "height_over_the_clean_slab's_outermost_atom_A": 2.22, "most_displaced_atom_of_the_slab": "Rh, by 0.11 Å", "adatom's_Bader_charge_e": 0.46, "adatom's_Hirshfeld_moment_muB": 0.0, "change_in_the_work_function_eV": -0.33, "adatom's_rough_share_of_the_motion_along_the_path": 0.99, "atoms_around_the_adatom_A": "Pb 0.00 0.00 0.00; Rh -1.44 0.00 -2.18; Rh 1.44 0.00 -2.18; Rh 0.00 -1.87 -3.40; Rh 0.00 1.88 -3.41; Rh -1.33 -3.77 -2.21; Rh 1.33 -3.77 -2.21; Rh -1.33 3.78 -2.21; Rh 1.33 3.78 -2.21; Rh -4.03 0.00 -2.22; Rh 4.03 0.00 -2.22"}, "saddle of the exchange": {"energy_over_the_lowest_site_eV": 1.046, "nearest_neighbours_A": "1 Rh at 2.66, 1 Rh at 2.75, 1 Rh at 2.82, 1 Rh at 2.83, 1 Rh at 3.01, 1 Rh at 3.14", "height_over_the_clean_slab's_outermost_atom_A": 1.07, "most_displaced_atom_of_the_slab": "Rh, by 1.78 Å, with its neighbours 1 Rh at 2.45, 1 Rh at 2.55, 1 Pb at 2.66, 1 Rh at 2.72, 1 Rh at 2.74 Å", "adatom's_Bader_charge_e": 0.42, "adatom's_Hirshfeld_moment_muB": 0.0, "change_in_the_work_function_eV": -0.11, "adatom's_rough_share_of_the_motion_along_the_path": 0.24, "atoms_around_the_adatom_A": "Pb 0.00 0.00 0.00; Rh -0.55 -2.60 -0.16; Rh 1.27 0.74 -2.33; Rh -1.46 0.73 -2.30; Rh -0.10 2.63 -1.04; Rh 2.59 -1.12 -1.04; Rh -2.71 -1.20 -1.04; Rh -0.11 -1.14 -3.64; Rh 2.59 2.64 -1.06; Rh 1.19 -2.98 -2.23; Rh -2.78 2.64 -1.06; Rh -1.47 -3.04 -2.39"}, "end of the exchange": {"nearest_neighbours_A": "1 Rh at 2.73, 1 Rh at 2.74, 1 Rh at 2.86, 1 Rh at 2.92, 1 Rh at 2.93, 1 Rh at 2.95, 1 Rh at 3.06, 1 Rh at 3.19", "height_over_the_clean_slab's_outermost_atom_A": 0.63, "most_displaced_atom_of_the_slab": "Rh, by 2.83 Å, with its neighbours 1 Rh at 2.48, 1 Rh at 2.49, 1 Rh at 2.54, 1 Pb at 2.73, 1 Rh at 2.76 Å", "place": "in the place of the atom that it pushed out", "adatom's_Bader_charge_e": 0.49, "adatom's_Hirshfeld_moment_muB": 0.0, "change_in_the_work_function_eV": -0.15, "atoms_around_the_adatom_A": "Pb 0.00 0.00 0.00; Rh -1.77 -1.98 0.65; Rh 2.67 -0.08 -0.61; Rh 1.24 1.81 -1.83; Rh -2.86 -0.10 -0.58; Rh -1.45 1.79 -1.81; Rh 1.24 -1.94 -1.84; Rh -1.44 -1.95 -1.87; Rh -0.11 -0.08 -3.19; Rh -0.11 3.71 -0.63; Rh -0.11 -3.81 -0.59; Rh 2.56 -0.07 -3.20"}}, "clean_surface": {"work_function_eV": {"PBEsol": 4.78, "r²SCAN+rVV10": 4.71, "RPBE": 4.5}, "top_layer's_d_band_centre_from_the_Fermi_level_eV": {"PBEsol": {"Rh": -1.75}}, "largest_Hirshfeld_moment_of_an_atom_muB": {"PBEsol": 0.0, "r²SCAN+rVV10": 0.97, "RPBE": 0.0}}, "free_atom": {"moment_muB": {"PBEsol": 2.0, "r²SCAN+rVV10": 2.0, "RPBE": 2.0}, "has_fractional_occupations_in": ["PBEsol"]}, "notes_on_the_results": {"doubts": ["The clean slab is magnetic in r²SCAN+rVV10 (up to 0.97 μB on an atom), but not in PBEsol and RPBE. That magnetism may be an error of the functional, which its values then carry."]}, "run_times": ["r²SCAN+rVV10 relaxation of a bulk metal in the DFT code (1 atoms): 9 s on 8 vCPUs (AMD EPYC).", "r²SCAN+rVV10 relaxation of a clean slab (84 atoms): 2,043 s on 16 vCPUs (AMD EPYC).", "PBEsol relaxation of a bulk metal in the DFT code (1 atoms): 8 s on 8 vCPUs (AMD EPYC).", "PBEsol relaxation of a clean slab, 2 runs (84 atoms): 88 to 456 s each on 16 vCPUs (AMD EPYC).", "search for sites and paths on the learned potential PET-MAD-S v1.6.0 (85 atoms): 225 s on 8 vCPUs (AMD EPYC).", "PBEsol single points that steer the search in the DFT code, 3 runs (85 atoms): 14 to 34 s each on one H100.", "search for sites and paths on the learned potential PET-MAD-S v1.6.0, corrected to the DFT points so far, 2 runs (85 atoms): 268 to 395 s each on 8 vCPUs (AMD EPYC, Intel Xeon).", "PBEsol points that settle a minimum, and its search for lower states, in the DFT code, 2 runs (85 atoms): 46 to 66 s each on one H100.", "PBEsol points that settle a saddle, and its search for lower states, in the DFT code, 3 runs (85 atoms): 40 to 63 s each on one H100.", "PBEsol single point of a clean slab, with the search for lower states, in the DFT code (84 atoms): 378 s on 16 vCPUs (AMD EPYC).", "PBEsol states of a free atom in the DFT code (1 atoms): 67 s on 8 vCPUs (AMD EPYC).", "PBEsol single points for the adatom's vibrations in the DFT code, 3 runs (85 atoms): 21 to 27 s each on one H100.", "r²SCAN+rVV10 single point of a clean slab, with the search for lower states, in the DFT code (84 atoms): 506 s on 16 vCPUs (AMD EPYC).", "r²SCAN+rVV10 states of a free atom in the DFT code (1 atoms): 122 s on 8 vCPUs (AMD EPYC).", "r²SCAN+rVV10 points that settle a minimum, and its search for lower states, in the DFT code (85 atoms): 47 s on one H100.", "r²SCAN+rVV10 points that settle a saddle, and its search for lower states, in the DFT code, 3 runs (85 atoms): 51 to 75 s each on one H100.", "RPBE relaxation of a bulk metal in the DFT code (1 atoms): 8 s on 8 vCPUs (AMD EPYC).", "RPBE relaxation of a clean slab, 2 runs (84 atoms): 84 to 387 s each on 16 vCPUs (AMD EPYC).", "RPBE single point of a clean slab, with the search for lower states, in the DFT code (84 atoms): 395 s on 16 vCPUs (AMD EPYC).", "RPBE states of a free atom in the DFT code (1 atoms): 34 s on 8 vCPUs (AMD EPYC).", "RPBE points that settle a minimum, and its search for lower states, in the DFT code (85 atoms): 35 s on one H100.", "RPBE points that settle a saddle, and its search for lower states, in the DFT code, 3 runs (85 atoms): 40 to 75 s each on one H100."]}